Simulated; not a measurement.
{"formula": "Sc5Ag2", "space_group": "Ibam", "property": "Bader charges", "method": {"name": "r²SCAN, with Bader's analysis of the density", "program": "our DFT code", "known_error": "In our tests on over 100 crystals, our DFT code's and VASP's mean charges of an element differed by 0.01 e in the median, and by about 0.3 e at most, in perchlorates, where our DFT code's match a calculation with all the electrons."}, "notes": ["Sites are numbered by element in the order of the structure's list, and are given only where an element's atoms differ by 0.05 e or more.", "A Bader charge is not an oxidation state: in a salt it's usually smaller, and in an alloy it also counts how the atoms share the space.", "Our own script averages the atoms' charges, and gives any maximum of the density on a bond between two like atoms of a non-metal or metalloid to those atoms.", "Electrons between the atoms, as in an electride, count as an atom's unless the density has a maximum there."], "caution": "The crystal's structure or ground state is in some doubt; see the notes after the results.", "structure": {"cell": {"a": 6.823, "b": 14.349, "c": 6.368}, "sites": [["Sc", "4a", 0, 0, 0.25], ["Sc", "8g", 0, 0.2268, 0.25], ["Sc", "8j", 0.1484, 0.4105, 0], ["Ag", "8j", 0.2424, 0.6206, 0]], "relaxed_in": "r²SCAN", "starting_structure": "a calculated one from the Alexandria database"}, "values": {"mean_charges_e": {"Sc": 1.18, "Ag": -2.96}, "charges_of_unlike_sites_e": {"Sc1": 1.2, "Sc2": 1.23, "Sc3": 1.13}, "mean_basin_volumes_Å3": {"Sc": 15.3, "Ag": 39.7}}, "ground_state": {"method": "r²SCAN", "program": "our DFT code", "energy_above_hull_meV_per_atom": 70, "magnetic_order": "ferromagnetic", "kind_of_order_is_decided_in_this_method": false}, "notes_on_the_results": {"notes": ["The remaining notes are on the crystal's structure and ground state.", "The magnetic order is undecided, since the lowest states are too close to rank with confidence. DFT often gives a metal weak moments that the real one lacks, so this one's may not be real."]}, "run_times": {"this_property": ["Our DFT code, r²SCAN single point with Bader charges (14 atoms, 320 k-points, spin-polarised): 75 s on 16 vCPUs (AMD EPYC)."]}}